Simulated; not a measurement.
{"formula": "Mg2HfCo9", "space_group": "R-3m", "property": "relaxed structure and formation energy", "method": {"name": "r²SCAN", "program": "dft", "known_error": "On magnetic metals in our tests, it missed measured formation enthalpies by 0.08 eV per atom and volumes by 2% on average. Its competing phases and elements may have used any of our builds. Put on one zero, their energies agreed within 0.13 meV per atom in nine of ten, but about one magnetic run in fifty ended in another state."}, "notes": ["A learned potential took the relaxation's first steps, and DFT finished it. No distortion of lower symmetry was looked for, except any that an order of spins or orbitals brings, so the crystal may be unstable against one.", "The values with spin–orbit coupling rest on a further run, with no atom moved and the spins started along c. All the others leave it out.", "The hull is built from a list of measured and predicted phases of these elements, in the same method. Most of those were relaxed by a learned potential and then loosely by DFT, which in a few left the potential's cell as it was.", "In our tests the cohesive energies of 22 transition metals missed by 0.4 eV per atom on average, and a compound carries its elements' errors in proportion.", "The states at the Fermi level are averaged over about 0.1 eV.", "A label such as Co1 counts that element's sites, in the structure's order.", "Our list of phases has no other structure of this formula, so none was compared.", "r²SCAN puts the magnetic metals Cr, Fe and Co too low in energy beside many of their compounds, so one that has been made can seem unstable, most of all where that element is among its competing phases. In our tests, the formation energies of CoSb, Co₂P, Zr₂Co, HfCo₂, FeGe, FeSi and Cr₃Si lay about 0.1 to 0.2 eV per atom above measured ones, but those of Pt's alloys with Cr or Fe (CrPt₃, FePt, FePt₃ and Fe₃Pt) lay about as far below.", "r²SCAN can give a metal moments that are too large, or that the real one lacks, and can choose the wrong order."], "structure": {"cell": {"a": 4.79, "c": 23.43}, "sites": [["Mg", "6c", 0, 0, 0.1442], ["Hf", "3a", 0, 0, 0], ["Co", "3b", 0, 0, 0.5], ["Co", "6c", 0, 0, 0.3339], ["Co", "18h", 0.1651, 0.8349, 0.2498]], "relaxed_in": "r²SCAN", "before_relaxation": {"source": "a calculated one from the Alexandria database", "space_group": "R-3m", "cell": {"a": 4.787, "c": 23.631}, "sites": [["Mg", "6c", 0, 0, 0.143], ["Hf", "3a", 0, 0, 0], ["Co", "3b", 0, 0, 0.5], ["Co", "6c", 0, 0, 0.3354], ["Co", "18h", 0.1638, 0.8362, 0.2498]]}}, "values": {"formation_energy_eV_per_atom": -0.033, "energy_above_hull_meV_per_atom": 52, "cohesive_energy_eV_per_atom": 4.39, "band_gap_eV": 0.0, "states_at_fermi_level_per_eV_per_atom": 0.89, "unenhanced_sommerfeld_coefficient_mJ_per_K2_per_mol_of_atoms": 2.11, "density_g_per_cm3": 8.1, "volume_Å3_per_atom": 12.93, "magnetic_order": "ferromagnetic", "kind_of_order_is_decided_in_this_method": true, "net_moment_μB_per_formula_unit": 13.8, "formation_energy_with_spin_orbit_eV_per_atom": -0.034, "band_gap_with_spin_orbit_eV": 0.0, "states_at_fermi_level_with_spin_orbit_per_eV_per_atom": 0.88, "dimensions_of_bonding": 3, "is_polar": false, "nearest_neighbours_Å": {"Co–Co": 2.37, "Hf–Co": 2.77, "Mg–Co": 2.79}, "neighbours": {"Mg": "12 Co (6 at 2.79, 3 at 2.82 and 3 at 2.83 Å), 3 Mg at 2.96 Å and 1 Hf at 3.38 Å", "Hf": "18 Co (6 at 2.77 and 12 at 3.09 Å) and 2 Mg at 3.38 Å", "Co1": "6 Co at 2.40 Å and 6 Mg at 2.82 Å [icosahedron]", "Co2": "9 Co (3 at 2.39, 3 at 2.40 and 3 at 2.77 Å) and 3 Hf at 2.77 Å", "Co3": "7 Co at 2.37 to 2.42 Å, 3 Mg (2 at 2.79 and 1 at 2.83 Å) and 2 Hf at 3.09 Å [icosahedron]"}, "lowest_mixture_of_other_formulas": [{"formula": "Co", "share_of_atoms": 0.431}, {"formula": "Hf6Co23", "space_group": "Fm-3m", "share_of_atoms": 0.403, "formation_energy_eV_per_atom": -0.211, "structure_is_from": "the Materials Project"}, {"formula": "Mg", "share_of_atoms": 0.167}], "energy_above_that_mixture_meV_per_atom": 52}, "notes_on_the_results": {"notes": ["The formation energy is relative to hcp Mg, hcp Hf and ferromagnetic fcc Co (lower in r²SCAN than its usual form)."]}, "run_times": {"relaxation_and_ground_state": ["The learned potential PET-OMat, first guess at the structure, which DFT may not use (12 atoms): 11 s on 4 vCPUs (AMD EPYC).", "r²SCAN single point, 2 runs (12 atoms, spin-polarised): 49 s (64 k-points) and 89 s (242 k-points, light settings) on 4 vCPUs (Intel Xeon).", "r²SCAN relaxation, 6 runs (spin-polarised): from 10 s (12 atoms, 256 k-points, 6 steps) to 1.9 min (24 atoms, 392 k-points, 5 steps) on 16 vCPUs, summing to 7.4 min.", "r²SCAN single point, 8 runs (12 atoms, light settings): from 18 s (242 k-points) to 60 s (242 k-points, spin-polarised) on 4 vCPUs (Intel Xeon), summing to 5.3 min.", "r²SCAN single point, 10 runs (spin-polarised): from 9 s (24 atoms, 121 k-points, light settings) to 1.7 min (24 atoms, 392 k-points) on 16 vCPUs, summing to 7.7 min.", "r²SCAN single point with band energies (12 atoms, 784 k-points, bands at 154 k-points, spin-polarised): 51 s on 16 vCPUs (Intel Xeon).", "r²SCAN single point with density of states (12 atoms, 108 k-points, 864-point k-mesh for the density of states, spin-polarised): 15 s on 16 vCPUs (Intel Xeon).", "r²SCAN+SOC single point with density of states (12 atoms, 108 k-points, 864-point k-mesh for the density of states): 54 s on 16 vCPUs (Intel Xeon).", "Together these used 5.1 vCPU-hours."]}}